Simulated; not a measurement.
{"property": "adsorption energy", "adsorbate": "NbCl5", "adsorbate_name": "niobium pentachloride", "adsorbate_formula": "Cl5Nb", "surface": "bare cubic TaN(100), distorted", "series": ["Adsorption of the compounds MCl5 on bare cubic TaN(100), distorted, changing the central atom M"], "definition": "The energy of the slab with one adsorbate, less those of the relaxed clean slab and the free adsorbate, so that a negative one means binding. It has no zero-point, thermal or spin–orbit term.", "method": "Plane-wave PAW DFT, with a dipole correction and Gaussian smearing of 0.2 eV, extrapolated to none. r²SCAN+rVV10 relaxed the slabs at a cutoff of 570 eV with a Γ-centred 3×3 mesh. rev-vdW-DF2 and vdW-DF2 each relaxed the lowest structure and its references again, with no search of its own (so a looser form may be lower in it) and with the slab scaled to its own lattice, at 510 eV (570 for vdW-DF2). The free adsorbate is in a box, at Γ with 0.01 eV of smearing. The DFT code's cutoffs are the middle of a smooth edge, and its single points have its search for lower electronic states. The slab's runs have no spin, and that with the adsorbate was tested for a magnetic state.", "slab": "The slab was cut from the bulk crystal, with 3 atomic layers. The lowest is held at the bulk's places. The best arrangements from annealing with the learned potential PET-MAD-S were at most 0.01 eV lower in DFT. Its cell has 48 Ta and 48 N, and one adsorbate on one side, which is 0.65 per nm².", "search": "The learned potential PET-MAD with D3 and another learned potential proposed poses from 208 starts and 48 further moves. DFT took a few steps in 6 trials, and went on to relax 3. The search was for the whole molecule, and didn't look for its reactions, whose products may lie much lower. Starts were put in contact, so a barrier may lie between the gas and a structure here.", "known_errors": "Against 5 measured energies of small molecules on RuO₂, IrO₂ and TiN, r²SCAN+rVV10 failed our check. It missed them by 0.47 eV on average (41% of their mean), mostly binding too strongly. The other methods' errors in the energies were 31% in rev-vdW-DF2, 17% in vdW-DF2 and 36% in RPBE. None of those adsorbates had Cl or Nb. Against the RPA on its own structures, on Cu, Ru, Mo and TiN, r²SCAN+rVV10 bound molecules more strongly by 0.42 eV on average (44%, in 38 cases), and atoms and radicals by 0.45 eV (12%, in 17). rev-vdW-DF2 did so by 21% and 13%. In 70 random cases, two searches that were at least as thorough as this one differed by over 0.05 eV in five (by up to 1.2 eV, or about 50%), and in a sixth only one of them found a minimum with the molecule whole. So a lower structure is missed in a few per cent or more. In 25 cases, 1.3 to 2 times the area moved the energy by 0.02 eV on average (1%), and 0.19 at most. On ten metallic faces two more held layers moved CO's and O's energies by 0.06 eV on average (2%), and by 0.13 at most. ", "notes": ["Real cubic TaN has vacancies. This perfect, thin slab distorts, which lifts one top N in four and lowers the energy by about 0.17 eV for each top Ta. That pattern is this cell's, not a measured one, and an adsorbate can change it.", "The energies here count from a higher, metastable form."], "doubts": ["Some of these results are doubtful; see the notes after them."], "adsorption_energy_eV": {"r²SCAN+rVV10": -6.52, "rev-vdW-DF2": -5.75, "vdW-DF2": -4.76}, "agreement": "The 3 functionals agree on the sign. They span 1.76 eV, or 27% of r²SCAN+rVV10's value.", "log10_of_the_desorption_rate_per_s": {"about": "Only an estimate, which takes the binding energy for the barrier. Its prefactor of 1e16 per second is assumed, and could be off by two or three powers of ten. Each 0.1 eV of error in the energy is about another, and r²SCAN+rVV10 mostly binds too strongly, so the true rate is probably higher, and may lie outside the range. A reaction may come first.", "150 °C": {"r²SCAN+rVV10": -62, "range_over_the_functionals": [-62, -41]}, "300 °C": {"r²SCAN+rVV10": -41, "range_over_the_functionals": [-41, -26]}}, "in_r²SCAN+rVV10": {"geometry": {"about": "A bond here is a distance within 0.4 Å of the sum of two covalent radii, or 0.3 Å with H.", "binding": "Its Nb is bonded to 1 N and 2 Ta of the surface; 4 of its Cl are each bonded to 1 Ta of the surface.", "bonds_to_the_surface": {"adsorbate Nb (which had bonds to 5 Cl) to surface Ta (which had 5 N among its neighbours)": {"ang": [2.82, 2.82], "bond_index_ICOBI": [0.71, 0.71]}, "adsorbate Cl (which had bonds to 1 Nb) to surface Ta (which had 5 N among its neighbours)": {"ang": [2.42, 2.42, 2.46, 2.46], "bond_index_ICOBI": [0.6, 0.59, 0.54, 0.53]}, "adsorbate Nb (which had bonds to 5 Cl) to surface N (which had bonds to 5 Ta)": {"ang": [2.26], "bond_index_ICOBI": [0.37]}}, "height_of_its_lowest_Nb_over_the_outermost_N_ang": 2.21, "its_most_changed_bonds_free_and_adsorbed_ang": {"Nb–Cl": [[2.272, 2.542], [2.273, 2.542], [2.272, 2.47], [2.324, 2.47]]}, "largest_move_in_the_slab_but_for_H_ang": {"N": 0.61}, "shortest_distance_to_its_periodic_images_ang": 8.81}, "parts_of_the_energy_eV": {"straining_the_slab": 1.71, "straining_the_adsorbate": 2.8, "joining_the_two_in_those_shapes": -11.03}, "rVV10's_term_within_the_whole_eV": -0.83, "bader_charges_e": {"net_on_the_adsorbate's_atoms": -1.43, "at_its_closest_bonds_before_and_after": {"adsorbate Cl (which had bonds to 1 Nb)": [-0.51, -0.61], "surface Ta (which had 5 N among its neighbours)": [1.81, 1.89], "adsorbate Nb (which had bonds to 5 Cl)": [2.41, 1.71], "surface N (which had bonds to 5 Ta)": [-1.77, -1.84]}}, "dipole_of_the_free_adsorbate_debye": 0.01, "work_function_clean_and_covered_eV": [3.35, 4.82], "d_band_centre_of_the_clean_site_from_the_fermi_level_eV": {"Ta": 0.54}, "vibrations": {"about": "Harmonic and unscaled. The slab is fixed but for atoms bonded to the adsorbate (unless 6.5 or more times as heavy as their partner), so some modes are partly the slab's. The zero-point change is with all of it fixed. The adsorbed list has only modes with over 12% of their kinetic energy on the adsorbate, so it may lack the Nb–N stretching against the surface, in which mostly the slab's lighter atom moves. Modes against the surface are rough, and those under 100 cm⁻¹ aren't listed.", "free_per_cm": [433, 431, 396, 392, 320, 182, 182, 176, 147, 147], "adsorbed_per_cm": [344, 319, 316, 299, 294, 260, 256, 240, 229, 195, 168, 166, 153, 145, 143, 137, 133, 132, 126, 120, 119, 115, 109, 104], "change_of_zero_point_energy_on_adsorption_eV": 0.04}, "other_relaxed_structures": [{"binding": "It is split into Cl3Nb (bonded to the surface's N and Ta) and 2 × Cl (bonded to the surface's Ta). Within the adsorbate 2 Nb–Cl bonds opened. Within the slab 1 Ta–N bond opened.", "energy_from_the_same_zero_eV": -6.0}], "structure": {"about": "In Å, from the slab's nearest atom, with z along the outward normal.", "cell_ang": [[12.409, 0.0, 0.0], [0.0, 12.409, 0.0], [0.0, 0.0, 26.0]], "adsorbate": ["Nb -0.42 0.00 2.22", "Cl 1.44 1.72 2.40", "Cl 1.44 -1.72 2.40", "Cl -2.16 1.74 2.51", "Cl -2.16 -1.74 2.51", "Cl -0.31 0.00 4.63"], "nearest_atoms_of_the_slab": ["N 0.00 0.00 0.00", "Ta -1.69 -1.44 0.15", "Ta -1.69 1.44 0.15", "Ta 1.43 -1.68 -0.06", "Ta 1.43 1.68 -0.06", "N -3.31 -3.14 -0.01", "N -3.31 3.14 -0.01", "N -0.22 -3.12 0.14", "N -0.22 3.12 0.14", "N 2.96 3.18 0.08", "N 2.96 -3.18 0.08", "N -3.38 0.00 -0.02", "N 3.00 0.00 0.01", "Ta -4.94 -1.66 -0.10", "Ta -4.94 1.66 -0.10"]}}, "as_the_other_functionals_relaxed_it": {"rev-vdW-DF2": {"lattice_longer_by_percent": 0.4, "bond_from_its_Nb_to_Ta_ang": 2.88}, "vdW-DF2": {"lattice_longer_by_percent": 2.9, "binding": "Its Nb is bonded to 1 N and 2 Ta of the surface; 4 of its Cl are each bonded to 1 Ta of the surface. Within the slab 1 Ta–N bond opened and 1 Ta–N bond formed.", "bond_from_its_Nb_to_Ta_ang": 2.89}}, "orbital_levels_from_the_vacuum_eV": {"about": "An empty level within 1.2 eV of the vacuum is left out.", "r²SCAN+rVV10": {"free_adsorbate": {"highest_filled": -8.13, "lowest_empty": -4.95}}}, "notes_on_the_results": {"doubts": ["An atom of the slab more than 5 Å from the adsorbate moved by 0.6 Å, so the value may depend on the size of the cell."]}, "runs_below": "They are those on the slab with its adsorbate, and any that ran out of memory. The references' had like inputs, and are left out with their warnings. The first steps were stopped after six on purpose, which the DFT code can call a failure.", "run_times": ["run in the DFT code that needed more memory, 13 runs: 126 to 635 s each on 8 vCPUs (AMD EPYC, Intel Xeon).", "relaxations with a learned potential, and not DFT (102 atoms): 39 s on one shared H100.", "search for poses with the learned potential PET-MAD-S 1.6.0 and D3 (102 atoms): 609 s on 16 vCPUs (Intel Xeon).", "r²SCAN+rVV10 first steps from several poses in the DFT code, 2 runs (102 atoms): 1,448 to 2,015 s each on 16 vCPUs (Intel Xeon).", "r²SCAN+rVV10 relaxation, 3 runs (102 atoms): 448 to 2,956 s each on 16 vCPUs (AMD EPYC, Intel Xeon).", "r²SCAN+rVV10 forces at displaced structures, for vibrations, in the DFT code (102 atoms): 12,246 s on 16 vCPUs (Intel Xeon).", "r²SCAN+rVV10 single point (102 atoms): 3,702 s on 32 vCPUs (AMD EPYC).", "r²SCAN+rVV10 single point (102 atoms): 1,439 s on 16 vCPUs (Intel Xeon).", "rev-vdW-DF2 relaxation (102 atoms): 535 s on 16 vCPUs (AMD EPYC).", "rev-vdW-DF2 single point (102 atoms): 143 s on 16 vCPUs (AMD EPYC).", "vdW-DF2 relaxation (102 atoms): 1,044 s on 16 vCPUs (Intel Xeon).", "vdW-DF2 single point (102 atoms): 123 s on 16 vCPUs (Intel Xeon)."]}